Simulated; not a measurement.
{"formula": "K2TlNp2O7", "space_group": "P-1", "property": "relaxed structure and formation energy", "method": {"name": "r²SCAN+U (U = 1 eV on Np)", "program": "dft", "known_error": "On 18 oxides and halides of Np and Pu in our tests, each left out of the fit of its elements' energies, it missed measured formation enthalpies by 0.04 eV per atom on average, but, partly against estimated enthalpies, it put some halides 0.05 to 0.27 too low."}, "notes": ["A learned potential took the relaxation's first steps, and DFT finished it. No distortion of lower symmetry was looked for, except any that an order of spins or orbitals brings, so the crystal may be unstable against one.", "The values with spin–orbit coupling rest on a further run, with no atom moved and the spins started along c. All the others leave it out.", "The hull is built from a list of measured and predicted phases of these elements, in the same method. Most of those were relaxed by a learned potential and then loosely by DFT, which in a few left the potential's cell as it was.", "The energies of the metals with a U, and of O₂, F₂ and Cl₂, each have a shift that is fitted to measured formation enthalpies.", "A label such as K1 counts that element's sites, in the structure's order.", "The formation energy is relative to bcc K, hcp Tl, Np's fitted energy and O₂'s fitted energy.", "Our list of phases has no other structure of this formula, so none was compared.", "The moments on neptunium are the spins alone, without the orbital moment, which opposes the spin and is usually as large or larger. The real moments on neptunium, and their order, may be quite different, or they may vanish.", "Neptunium has no stable isotope, so this crystal is radioactive.", "The formation energy isn't corrected for spin–orbit coupling.", "In our tests on NpO₂ and PuO₂, the gap in r²SCAN+U was 0.9 to 1.4 eV too narrow (against the measured gaps in McCleskey et al., J. Appl. Phys. 113, 013515, 2013).", "With spin–orbit coupling a gap in r²SCAN+U is usually too narrow, so it needn't be nearer the real one than the gap without.", "r²SCAN+U can choose the wrong magnetic order, or give one to a crystal that really has none.", "With a U, an order of the f orbitals can distort a crystal far more than it really does."], "caution": "Some of these results are doubtful; see the notes after them.", "structure": {"cell": {"a": 6.12, "b": 6.125, "c": 11.312, "alpha": 89.83, "beta": 74.47, "gamma": 89.98}, "sites": [["K", "2i", 0.0602, 0.2492, 0.3796], ["K", "2i", 0.4389, 0.2498, 0.6209], ["Tl", "2i", 0.2507, 0.2507, 0.0001], ["Np", "2i", 0.1519, 0.7506, 0.1949], ["Np", "2i", 0.3503, 0.7494, 0.8007], ["O", "2i", 0.0629, 0.7524, 0.3699], ["O", "2i", 0.1103, 0.9884, 0.8013], ["O", "2i", 0.1109, 0.5113, 0.8023], ["O", "2i", 0.2459, 0.7491, 0.0095], ["O", "2i", 0.411, 0.4901, 0.1965], ["O", "2i", 0.412, 0.0126, 0.1975], ["O", "2i", 0.4412, 0.7483, 0.6214]], "relaxed_in": "r²SCAN+U (U = 1 eV on Np)", "before_relaxation": {"source": "a calculated one from the Alexandria database", "space_group": "I4/mmm", "cell": {"a": 4.324, "c": 22.091}, "sites": [["K", "4e", 0, 0, 0.1905], ["Tl", "2a", 0, 0, 0], ["Np", "4e", 0, 0, 0.4024], ["O", "2b", 0, 0, 0.5], ["O", "4e", 0, 0, 0.3141], ["O", "8g", 0, 0.5, 0.0985]]}}, "values": {"formation_energy_eV_per_atom": -2.58, "energy_above_hull_meV_per_atom": 45, "band_gap_eV": 1.65, "gap_is_direct": false, "least_direct_gap_eV": 1.85, "density_g_per_cm3": 7.06, "volume_Å3_per_atom": 17.02, "magnetic_order": "antiferromagnetic", "kind_of_order_is_decided_in_this_method": true, "net_moment_μB_per_formula_unit": 0.0, "band_gap_with_spin_orbit_eV": 1.46, "dimensions_of_bonding": 3, "is_polar": false, "nearest_neighbours_Å": {"Np–O": 1.91, "K–O": 2.64, "Tl–O": 3.04}, "neighbours": {"K1 and K2": "9 O at 2.64 to 3.08 Å", "Tl": "12 O at 3.04 to 3.07 Å [TlO₁₂ cuboctahedron]", "Np1": "6 O at 1.91 to 2.27 Å [NpO₆ octahedron, uneven bonds]", "Np2": "6 O at 1.95 to 2.28 Å [NpO₆ octahedron, uneven bonds]", "O1": "1 Np at 1.91 Å and 5 K (1 at 2.73, 2 at 3.05 and 2 at 3.08 Å)", "O2, O3, O5 and O6": "2 Np at 2.06 to 2.27 Å (179 to 180° apart), 2 K at 2.92 to 2.95 Å and 2 Tl at 3.04 to 3.07 Å", "O4": "2 Np at 2.02 and 2.28 Å (180° apart) and 4 Tl (2 at 3.05 and 2 at 3.07 Å)", "O7": "1 Np at 1.95 Å and 5 K (1 at 2.64, 2 at 3.05 and 2 at 3.07 Å)"}, "shortest_distances_of_other_pairs_Å": {"K–Np": 3.63, "Tl–Np": 3.72}, "lowest_mixture_of_other_formulas": [{"formula": "K2NpO4", "space_group": "I4/mmm", "share_of_atoms": 0.438, "formation_energy_eV_per_atom": -2.67, "structure_is_from": "the Materials Project"}, {"formula": "K2Np2O7", "space_group": "Imma", "share_of_atoms": 0.229, "formation_energy_eV_per_atom": -2.816, "structure_is_from": "Alexandria"}, {"formula": "Tl4NpO5", "space_group": "I4/m", "share_of_atoms": 0.208, "formation_energy_eV_per_atom": -1.7, "structure_is_from": "Alexandria"}, {"formula": "NpO2", "space_group": "Fm-3m", "share_of_atoms": 0.125, "formation_energy_eV_per_atom": -3.662, "structure_is_from": "the Materials Project"}], "energy_above_that_mixture_meV_per_atom": 45}, "notes_on_the_results": {"notes": ["The crystal's structure is within 0.1 Å of space group Cmcm.", "The crystal's relaxation began in space group I4/mmm with 12 atoms in the primitive cell, and didn't keep that symmetry.", "Through its 12 O, Tl shares faces with 4 Tl and 8 Np, and corners with 4 Tl. Through its 6 O, each Np shares faces with 4 Tl, and corners with 5 Np (Np–O–Np 179 to 180°). That count leaves out K.", "Occupations of the f shells' natural orbitals, out of 1 for each spin, with U = 1 eV on Np: Np2, majority 1.00, 0.37, 0.36 × 2, 0.16, 0.14 × 2 and minority 0.26, 0.25, 0.24, 0.13 × 3, 0.00; Np1, majority 0.99, 0.98, 0.45, 0.19 × 2, 0.08, 0.07 and minority 0.29, 0.16, 0.15, 0.08 × 2, 0.04, 0.00. These 5f orbitals are found without spin–orbit coupling, which would mix them, so the real states are combinations of them.", "The electrons with a U may settle in several states, and this is the lowest that a search found in this cell. The orbitals with a U have less symmetry than the starting structure, and the atoms were free to follow.", "The band gap is indirect, from the zone-boundary point k = (0.5, 0.5, 0.5) to Γ. The least direct gap lies at the zone-boundary point k = (0.5, −0.5, 0). Here k is in the reciprocal axes of the conventional cell."]}, "run_times": {"relaxation_and_ground_state": ["The learned potential PET-OMat, first guess at the structure, which DFT may not use (12 atoms): 10 s on 4 vCPUs (AMD EPYC).", "r²SCAN+U single point, 5 runs: from 17 s (12 atoms, 64 k-points, spin-polarised) to 2.6 min (24 atoms, 12 k-points, spin-polarised, light settings) on 4 vCPUs, summing to 7.0 min.", "r²SCAN+U single point, 13 runs (spin-polarised): from 17 s to 3.8 min (both of those: 24 atoms, 64 k-points, light settings) on 16 vCPUs, summing to 17 min.", "r²SCAN+U search for the lowest filling of the orbitals, 2 runs (spin-polarised, light settings): 2.3 min (24 atoms, 9 k-points) and 4.5 min (12 atoms, 25 k-points) on 4 vCPUs (Intel Xeon).", "r²SCAN+U relaxation, 8 runs (spin-polarised): from 65 s (12 atoms, 200 k-points, 5 steps) to 24 min (24 atoms, 48 k-points, 16 steps) on 16 vCPUs, summing to 71 min.", "r²SCAN+U single point with band energies, 3 runs (24 atoms, spin-polarised): from 81 s (24 k-points, bands at 13 k-points) to 7.3 min (96 k-points, bands at 107 k-points) on 16 vCPUs (Intel Xeon), summing to 13 min.", "r²SCAN+U+SOC single point with band energies, 2 runs (24 atoms, 24 k-points): 14 min (bands at 13 k-points) and 2.5 h (with a search for the band edges over many further k-points) on 16 vCPUs (Intel Xeon).", "Together these used 72 vCPU-hours."]}}